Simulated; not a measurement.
{"series": "Ions by the loss of NMe2 from GaHₙ(NMe2), in the gas", "what_changes": "the number of H ligands, n", "about": "These values are gathered from the members' own records, and the series may have further members that aren't given here. A pair of members is compared in the methods that have both. The methods disagree on it if two put it in opposite orders, each by more than any stated margin, and it's otherwise too close to tell if one is within that margin. Signs are counted likewise. A percentage is null where the mean size is within the margin. Agreement between methods doesn't show that they're right.", "quantities": [{"quantity": "the threshold at 0 K of dissociative attachment, with the electron on what is lost, in eV", "methods_and_checks": ["A threshold is the least energy that an electron has to bring for the parts at rest, with no barrier or resonance calculated, and a negative one means that the step gives out energy. Single points in PySCF, in a triple-zeta basis with diffuse functions (quadruple zeta for CCSD(T)), on ωB97X-D3(BJ) structures, with a shared spin–orbit shift and, unless the value is vertical, zero-point energy. A member may never have been made. Each ion has the lowest form that any start reached. Other isomers weren't searched for, and may lie lower. Thresholds of attachment aren't checked against measurements."], "members": [{"member": "e⁻ + Ga(NMe2) → Ga + NMe2⁻", "ωB97M-V": 2.6, "PBE0-D3(BJ)": 2.61, "r²SCAN-D4": 2.58, "B2GP-PLYP-D3(BJ)": 2.74, "CCSD(T)": 2.67}, {"member": "e⁻ + GaH(NMe2) → GaH + NMe2⁻", "ωB97M-V": 1.07, "PBE0-D3(BJ)": 1.23, "r²SCAN-D4": 1.29, "B2GP-PLYP-D3(BJ)": 1.28, "CCSD(T)": 1.18}, {"member": "e⁻ + GaH2(NMe2) → GaH2 + NMe2⁻", "ωB97M-V": 2.93, "PBE0-D3(BJ)": 2.89, "r²SCAN-D4": 2.82, "B2GP-PLYP-D3(BJ)": 3.06, "CCSD(T)": 3.06}], "agreement": {"margin": 0.05, "all methods": {"on_each_member's_sign": {"agree": 3, "disagree": 0}, "on_each_pair's_order": {"agree": 3, "disagree": 0}}, "PBE0-D3(BJ) against ωB97M-V": {"on_each_member's_sign": {"agree": 3, "disagree": 0}, "on_each_pair's_order": {"agree": 3, "disagree": 0}, "mean_difference": 0.0433, "mean_absolute_difference_as_percent_of_the_mean_size": 3.2, "mean_absolute_difference_in_changes_between_members_as_percent_of_their_mean_size": 10.8}, "r²SCAN-D4 against ωB97M-V": {"on_each_member's_sign": {"agree": 3, "disagree": 0}, "on_each_pair's_order": {"agree": 3, "disagree": 0}, "mean_difference": 0.03, "mean_absolute_difference_as_percent_of_the_mean_size": 5.3, "mean_absolute_difference_in_changes_between_members_as_percent_of_their_mean_size": 17.7}, "B2GP-PLYP-D3(BJ) against ωB97M-V": {"on_each_member's_sign": {"agree": 3, "disagree": 0}, "on_each_pair's_order": {"agree": 3, "disagree": 0}, "mean_difference": 0.16, "mean_absolute_difference_as_percent_of_the_mean_size": 7.3, "mean_absolute_difference_in_changes_between_members_as_percent_of_their_mean_size": 4.3}, "CCSD(T) against ωB97M-V": {"on_each_member's_sign": {"agree": 3, "disagree": 0}, "on_each_pair's_order": {"agree": 3, "disagree": 0}, "mean_difference": 0.103, "mean_absolute_difference_as_percent_of_the_mean_size": 4.7, "mean_absolute_difference_in_changes_between_members_as_percent_of_their_mean_size": 3.2}}}, {"quantity": "the threshold at 0 K of dissociative ionisation, in eV", "methods_and_checks": ["A threshold is the least energy that an electron has to bring for the parts at rest, with no barrier or resonance calculated, and a negative one means that the step gives out energy. Single points in PySCF, in a triple-zeta basis with diffuse functions (quadruple zeta for CCSD(T)), on ωB97X-D3(BJ) structures, with a shared spin–orbit shift and, unless the value is vertical, zero-point energy. A member may never have been made. Each ion has the lowest form that any start reached. Other isomers weren't searched for, and may lie lower. The check that follows covers only the members that are marked as within it. On 16 measured thresholds of dissociative ionisation (of halomethanes, three hydrides and three carbonyls), ωB97M-V is off by a mean of 0.25 eV (2.1%), which passes the limit of 3% that was set beforehand, as do its trends."], "members": [{"member": "e⁻ + Ga(NMe2) → Ga⁺ + NMe2 + 2 e⁻", "ωB97M-V": 8.98, "PBE0-D3(BJ)": 9.04, "r²SCAN-D4": 9.14, "B2GP-PLYP-D3(BJ)": 9.15, "CCSD(T)": 9.16}, {"member": "e⁻ + GaH(NMe2) → GaH⁺ + NMe2 + 2 e⁻", "ωB97M-V": 9.99, "PBE0-D3(BJ)": 9.98, "r²SCAN-D4": 10.04, "B2GP-PLYP-D3(BJ)": 10.09, "CCSD(T)": 10.18}, {"member": "e⁻ + GaH2(NMe2) → GaH2⁺ + NMe2 + 2 e⁻", "ωB97M-V": 10.36, "PBE0-D3(BJ)": 10.33, "r²SCAN-D4": 10.38, "B2GP-PLYP-D3(BJ)": 10.47, "CCSD(T)": 10.57}], "agreement": {"margin": 0.05, "all methods": {"on_each_member's_sign": {"agree": 3, "disagree": 0}, "on_each_pair's_order": {"agree": 3, "disagree": 0}}, "PBE0-D3(BJ) against ωB97M-V": {"on_each_member's_sign": {"agree": 3, "disagree": 0}, "on_each_pair's_order": {"agree": 3, "disagree": 0}, "mean_difference": 0.00667, "mean_absolute_difference_as_percent_of_the_mean_size": 0.3, "mean_absolute_difference_in_changes_between_members_as_percent_of_their_mean_size": 6.5}, "r²SCAN-D4 against ωB97M-V": {"on_each_member's_sign": {"agree": 3, "disagree": 0}, "on_each_pair's_order": {"agree": 3, "disagree": 0}, "mean_difference": 0.0767, "mean_absolute_difference_as_percent_of_the_mean_size": 0.8, "mean_absolute_difference_in_changes_between_members_as_percent_of_their_mean_size": 10.1}, "B2GP-PLYP-D3(BJ) against ωB97M-V": {"on_each_member's_sign": {"agree": 3, "disagree": 0}, "on_each_pair's_order": {"agree": 3, "disagree": 0}, "mean_difference": 0.127, "mean_absolute_difference_as_percent_of_the_mean_size": 1.3, "mean_absolute_difference_in_changes_between_members_as_percent_of_their_mean_size": 5.1}, "CCSD(T) against ωB97M-V": {"on_each_member's_sign": {"agree": 3, "disagree": 0}, "on_each_pair's_order": {"agree": 3, "disagree": 0}, "mean_difference": 0.193, "mean_absolute_difference_as_percent_of_the_mean_size": 2.0, "mean_absolute_difference_in_changes_between_members_as_percent_of_their_mean_size": 2.2}}}, {"quantity": "the threshold at 0 K of dissociative attachment, with the electron on what remains, in eV", "methods_and_checks": ["A threshold is the least energy that an electron has to bring for the parts at rest, with no barrier or resonance calculated, and a negative one means that the step gives out energy. Single points in PySCF, in a triple-zeta basis with diffuse functions (quadruple zeta for CCSD(T)), on ωB97X-D3(BJ) structures, with a shared spin–orbit shift and, unless the value is vertical, zero-point energy. A member may never have been made. Each ion has the lowest form that any start reached. Other isomers weren't searched for, and may lie lower. Thresholds of attachment aren't checked against measurements."], "members": [{"member": "e⁻ + Ga(NMe2) → Ga⁻ + NMe2", "note": "One determinant may give only part of the spin–orbit lowering of the free Ga⁻, so thresholds that produce it may be too high.", "ωB97M-V": 2.89, "PBE0-D3(BJ)": 2.67, "r²SCAN-D4": 2.56, "B2GP-PLYP-D3(BJ)": 3.03, "CCSD(T)": 2.93}, {"member": "e⁻ + GaH(NMe2) → GaH⁻ + NMe2", "ωB97M-V": 1.49, "PBE0-D3(BJ)": 1.42, "r²SCAN-D4": 1.39, "B2GP-PLYP-D3(BJ)": 1.67, "CCSD(T)": 1.58}, {"member": "e⁻ + GaH2(NMe2) → GaH2⁻ + NMe2", "ωB97M-V": 2.22, "PBE0-D3(BJ)": 2.17, "r²SCAN-D4": 2.12, "B2GP-PLYP-D3(BJ)": 2.45, "CCSD(T)": 2.38}], "agreement": {"margin": 0.05, "all methods": {"on_each_member's_sign": {"agree": 3, "disagree": 0}, "on_each_pair's_order": {"agree": 3, "disagree": 0}}, "PBE0-D3(BJ) against ωB97M-V": {"on_each_member's_sign": {"agree": 3, "disagree": 0}, "on_each_pair's_order": {"agree": 3, "disagree": 0}, "mean_difference": -0.113, "mean_absolute_difference_as_percent_of_the_mean_size": 5.2, "mean_absolute_difference_in_changes_between_members_as_percent_of_their_mean_size": 12.1}, "r²SCAN-D4 against ωB97M-V": {"on_each_member's_sign": {"agree": 3, "disagree": 0}, "on_each_pair's_order": {"agree": 3, "disagree": 0}, "mean_difference": -0.177, "mean_absolute_difference_as_percent_of_the_mean_size": 8.0, "mean_absolute_difference_in_changes_between_members_as_percent_of_their_mean_size": 16.4}, "B2GP-PLYP-D3(BJ) against ωB97M-V": {"on_each_member's_sign": {"agree": 3, "disagree": 0}, "on_each_pair's_order": {"agree": 3, "disagree": 0}, "mean_difference": 0.183, "mean_absolute_difference_as_percent_of_the_mean_size": 8.3, "mean_absolute_difference_in_changes_between_members_as_percent_of_their_mean_size": 6.4}, "CCSD(T) against ωB97M-V": {"on_each_member's_sign": {"agree": 3, "disagree": 0}, "on_each_pair's_order": {"agree": 3, "disagree": 0}, "mean_difference": 0.0967, "mean_absolute_difference_as_percent_of_the_mean_size": 4.4, "mean_absolute_difference_in_changes_between_members_as_percent_of_their_mean_size": 8.6}}}]}